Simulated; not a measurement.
{"formula": "Y4C7", "space_group": "P2_1/c", "property": "point defect", "of": {"defect": "N on C's site", "site": ["C", "2a", 0, 0, 0]}, "method": {"name": "HSE06 supercell at one k-point, with the atoms relaxed from where r²SCAN left them after a search in PBEsol, and corrected for its size, with r²SCAN's changes of energy in a larger supercell of 220 atoms", "program": "VASP 6.6.1, with our DFT code for the band gap and the permittivities, and pydefect 0.10.1 for the correction", "known_error": "Twenty donors' levels were 0.13 eV from measured ones on average, but the eight deeper than 0.1 eV were 0.3 off and the worst 1.2; those tests had no larger supercell, no relaxation in the hybrid and no host whose gap r²SCAN closes."}, "notes": ["A shallow level's depth isn't the hybrid's own, since the model takes its mass and permittivity from the study in r²SCAN."], "caution": "Some of these results are doubtful; see the notes after them.", "structure": {"cell": {"a": 3.712, "b": 13.71, "c": 6.471, "beta": 104.61}, "sites": [["Y", "4e", 0.0542, 0.1632, 0.1605], ["Y", "4e", 0.3675, 0.0553, 0.7397], ["C", "2a", 0, 0, 0], ["C", "4e", 0.2667, 0.6049, 0.0495], ["C", "4e", 0.3805, 0.6964, 0.0472], ["C", "4e", 0.4674, 0.2162, 0.9237]], "relaxed_in": "r²SCAN", "starting_structure": "a calculated one from the Materials Project"}, "values": {"host_band_gap_eV": 0.32, "stable_charges": [1, 0], "transition_levels": [{"charges": "+1/0", "above_valence_band_eV": 0.32, "below_conduction_band_eV": 0.0, "kind": "shallow donor"}]}, "ground_state": {"method": "r²SCAN", "program": "our DFT code", "energy_above_hull_meV_per_atom": 0, "magnetic_order": "none"}, "notes_on_the_results": {"notes": ["Charges from +1 to −1 were calculated, in a supercell of 110 atoms whose images lie 11.0 Å apart. There, at one mean-value k-point, away from Γ, VASP relaxed 34 defect structures with PBEsol, and then, with r²SCAN, the best at each charge that the defect held. A relaxation stops, often at its first step in the second functional, once it is predicted to gain under 4 meV more in the first or 8 meV in the second, and that gain is counted. One that runs out of steps may have up to 50 meV left. The size correction (after Kumagai and Oba) uses a static permittivity of 25 to 53 by axis, from our DFT code's perturbation theory with r²SCAN. That functional gives this crystal next to no gap, so the permittivity is a rough one, from a coarse k-mesh that avoids the points of high symmetry. Each of three sites of C had its own search through the charges. The numbers here are for the site C1, on which the defect costs least in r²SCAN, to within 0.05 eV, at a charge of +1. Of the four sites that C has, only three were calculated.", "VASP then relaxed the perfect cell and two of the defect's structures in HSE06, on the same lattice. The perfect cell's atoms moved by up to 0.02 Å, which gained 0.06 eV, and the defect's structures were given the same moves beforehand. The valence-band top is the perfect cell's highest level, moved by r²SCAN's step from its k-point to the true top. The gap of 0.32 eV is HSE06's by our DFT code on r²SCAN's structure, plus the 0.02 eV by which relaxing widened it at the cell's k-point.", "With r²SCAN, VASP also relaxed the states that are stable or nearly so in a larger supercell, of 220 atoms whose images lie 14.8 Å apart, and corrected them likewise. That changed their energies by −0.01 eV at +1. HSE06 wasn't run in that cell, and its energies at those charges are given the same changes.", "As the Fermi level rises through the gap, the defect's charge goes from +1 to 0. (+1/0) is shallow: no deeper state of its electron was found, and a hydrogen-like model with a calculated band mass of 0.24 free-electron masses binds it by under 0.01 eV. No negative state was found to be stable in the gap.", "Counting from the valence-band top, the study from r²SCAN's energies, in HSE06's gap of 0.30 eV on r²SCAN's structure, has (+1/0) shallow, under 0.01 eV from the conduction-band bottom by a hydrogen-like model.", "At a charge of +1, it has 6 Y at 2.39 to 2.68 Å, where C had 6 Y at 2.45 to 2.63 Å.", "In HSE06 some of the charge is in a band at a charge of 0, so that state is left out.", "The defect's own relaxation in HSE06 gained 0.08 eV at +1.", "At a charge of −1 the extra electrons spread widely from each of the search's usual starting structures that settled in PBEsol, whose conduction band lies too low. So four distorted starting structures were relaxed again at a k-point where that band lies 0.47 eV higher. None gave a settled structure with those electrons localised in the gap. A DX centre isn't ruled out.", "The levels on the other sites are only for information, and are from r²SCAN's energies in the first supercell, counted from HSE06's valence-band top. On C4 it costs 1.07 eV more in mid-gap, and has (+1/0) shallow, under 0.01 eV from the conduction-band bottom by a hydrogen-like model. On C3 it costs 3.12 eV more in mid-gap, and has (+1/0) shallow, under 0.01 eV from the conduction-band bottom by a hydrogen-like model.", "These further numbers aren't settled. A state at a charge of 0 isn't counted, since some of the charge is in a band. If it is counted, then by HSE06's own states, at +1 and 0, (+1/0) lies 0.58 eV inside the conduction band. The energy of so spread an electron depends on the cell. At its one k-point, the perfect crystal's lowest empty level lies 0.72 eV above the conduction-band bottom, and the electron gains up to 0.08 eV by exchange with itself.", "With so narrow a gap in r²SCAN the bands are far from parabolic, so the band mass is rough, and so is a shallow level's depth. Only the nearest neighbours are listed, so longer bonds may be left out. An element's sites are numbered in the order in which the structure lists them.", "Another form of this crystal is 4 meV per atom lower, so this one may be unstable to a distortion that this supercell can't hold.", "The remaining notes are on the crystal's structure and ground state.", "The ground state's bands, in r²SCAN, touch or overlap only slightly, and that functional can close a real gap."]}, "run_times": {"this_property": ["Our DFT code, r²SCAN single point (22 atoms, 30 k-points): 10 s on 4 vCPUs (AMD EPYC).", "Our DFT code, r²SCAN single point (22 atoms, 120 k-points): 8 s on 16 vCPUs (AMD EPYC).", "Our DFT code, r²SCAN single point with band energies, 3 runs (22 atoms): from 8 s (72 k-points, bands at 4 k-points) to 21 s (80 k-points, bands at 149 k-points) on 16 vCPUs (AMD EPYC), summing to 39 s.", "Our DFT code, HSE06 single point with band energies, 2 runs (22 atoms, 56 k-points): 4.2 min (bands at 5 k-points) and 4.7 min (bands at 3 k-points) on 16 vCPUs (AMD EPYC).", "Our DFT code, r²SCAN DFPT permittivity and Born charges with their ground state (22 atoms, 24 k-points): 1.9 min on 16 vCPUs (AMD EPYC).", "Our DFT code, r²SCAN DFPT Γ-point phonons with their ground state (22 atoms, 24 k-points): 13 min on 16 vCPUs (AMD EPYC).", "pydefect, finite-size charge corrections, 35 runs: 2 to 4 s each on 4 vCPUs (AMD EPYC), summing to 95 s.", "Its runs, timed or not, include those on the perfect crystal, and the semilocal search for the defect's structures."]}}